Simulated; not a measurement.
{"formula": "Sr3P2", "space_group": "P-3m1", "property": "spin–orbit splittings at the band edges", "method": {"name": "r²SCAN with spin–orbit coupling", "program": "dft", "known_error": "In our tests on 11 semiconductors with no atom heavier than tellurium, r²SCAN's split-off energies were typically 5% under the measured ones (in Carrier and Wei, arXiv:cond-mat/0403409), while its gaps are usually too narrow, and its spin splittings have had only one test against measurement (Sakano et al., arXiv:1205.3005)."}, "notes": ["The bands, and so the gap, were made self-consistent with spin–orbit coupling, with no atom moved.", "The crystal has an inversion, which with time reversal keeps every level twofold, so no band's spins are split."], "caution": "The crystal's structure or ground state is in some doubt; see the notes after the results.", "structure": {"cell": {"a": 5.093, "c": 6.757}, "sites": [["Sr", "1a", 0, 0, 0], ["Sr", "2d", "1/3", "2/3", 0.3177], ["P", "2d", "1/3", "2/3", 0.7804]], "relaxed_in": "r²SCAN+rVV10", "starting_structure": "a calculated one from the Alexandria database"}, "values": {"r²SCAN_gap_without_the_coupling_eV": 1.04, "r²SCAN_gap_with_the_coupling_eV": 1.04, "valence_top_at": "Γ", "conduction_bottom_at": "K", "valence_spin_splitting_meV": 0, "valence_spin_splitting_coefficient_α_eV_Å": 0, "conduction_spin_splitting_meV": 0, "conduction_spin_splitting_coefficient_α_eV_Å": 0}, "ground_state": {"method": "r²SCAN+rVV10", "program": "dft", "energy_above_hull_meV_per_atom": 12, "magnetic_order": "none"}, "notes_on_the_results": {"notes": ["Without the coupling, neither edge is a threefold level that lies clear of the other bands, so no split-off energy is given.", "The remaining notes are on the crystal's structure and ground state.", "The crystal lies 12 meV per atom above another structure of this formula, one from the Materials Project in space group I-42d.", "At its size, the gap in r²SCAN+rVV10 is typically 20 to 40% too narrow, by our tests, and can be under half the real one."]}, "run_times": {"this_property": ["r²SCAN single point, 2 runs (5 atoms): 7 s (72 k-points) and 7 s (288 k-points) on 4 vCPUs (AMD EPYC).", "r²SCAN single point with band energies, 3 runs (5 atoms, 72 k-points): from 6 s (bands at 17 k-points) to 10 s (bands at 61 k-points) on 4 vCPUs (AMD EPYC), summing to 22 s.", "r²SCAN+SOC single point with band energies (5 atoms, 72 k-points, with a search for the band edges over many further k-points): 6 s on 16 vCPUs (AMD EPYC).", "Together these used 4.0 vCPU-minutes."]}}